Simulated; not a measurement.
{"formula": "PaUTi2O8", "space_group": "P1", "property": "refractive index and optical absorption", "method": {"name": "r²SCAN+U by independent particles, moved to HSE06's gap, without excitons, local fields, phonons or spin–orbit coupling", "program": "dft", "known_error": "We have no test on magnets, and in our tests on 54 other crystals with direct gaps over 1.2 eV, it missed the refractive index measured below the gap by 3% on average."}, "notes": ["Spin–orbit coupling, which is left out, splits a partly filled f shell, and may change the gap and this spectrum markedly.", "HSE06 can hold up moments and open a false gap in a compound that is really a metal, as many with one d electron or a mixed valence are.", "The onsets share the error of HSE06's gap. We have no test on such magnets, and in our tests on four magnetic dioxides of actinides HSE06 missed the measured gap by 0.3 eV on average.", "The remaining notes are on the crystal's structure and ground state.", "Few compounds of Pa have been made, so a missing competing phase is likelier than usual.", "The ground state's moments on uranium are the spins alone, without the orbital moments that spin–orbit coupling brings. The real moments on uranium, and their order, may be quite different, or they may vanish.", "In our tests on oxides, the gap in r²SCAN with a U missed measured ones by 0.5 eV on average, and was about as often too wide as too narrow.", "r²SCAN+U can choose the wrong magnetic order, or give one to a crystal that really has none.", "With a U, an order of the d orbitals can distort a crystal far more than it really does."], "values": {"refractive_index_at_long_wavelengths": 2.42, "electronic_permittivity": 5.86, "refractive_index_at_589_nm": 2.53, "refractive_index_at_589_nm_by_polarisation": {"at 24° from a": 2.17, "at 27° from b": 2.56, "at 61° from c": 2.84}, "birefringence_at_long_wavelengths": 0.12, "birefringence_at_589_nm": 0.665, "abbe_number": null, "onset_of_direct_absorption_at_1_per_μm_eV": 1.62, "onset_above_band_gap_eV": 0.02, "onset_of_direct_absorption_at_10_per_μm_eV": 2.1, "direct_absorption_at_589_nm_per_μm": 10, "efficiency_of_an_ideal_solar_cell_0.5_μm_thick_by_direct_absorption_percent": 29.4}, "structure": {"cell": {"a": 5.061, "b": 5.312, "c": 6.433, "alpha": 111.45, "beta": 109.24, "gamma": 97.85}, "sites": [["Pa", "1a", 0, 0, 0], ["U", "1a", 0.7623, 0.2653, 0.5382], ["Ti", "1a", 0.222, 0.7263, 0.4511], ["Ti", "1a", 0.5412, 0.5421, 0.0902], ["O", "1a", 0.0772, 0.6984, 0.6942], ["O", "1a", 0.1848, 0.2696, 0.8531], ["O", "1a", 0.364, 0.8419, 0.1969], ["O", "1a", 0.3898, 0.4134, 0.3165], ["O", "1a", 0.6176, 0.987, 0.6927], ["O", "1a", 0.6713, 0.5768, 0.853], ["O", "1a", 0.8273, 0.3539, 0.1985], ["O", "1a", 0.9203, 0.9058, 0.3197]], "relaxed_in": "r²SCAN+U (U = 1 eV on uranium and 1.4 eV on Ti)", "starting_structure": "a calculated one from the Alexandria database"}, "ground_state": {"method": "r²SCAN+U", "program": "dft", "energy_above_hull_meV_per_atom": 29, "magnetic_order": "antiferromagnetic"}, "notes_on_the_results": {"notes": ["Every transition is moved up by 0.86 eV, which makes the least direct gap 1.62 eV, as in HSE06. The band gap in HSE06 is 1.60 eV, and without phonons nothing is absorbed between the two.", "The transition across r²SCAN+U's least direct gap is weak: its Kane energy 2|p|²/m is 0.01 eV, as a mean over polarisations. No transition at that point up to 3.0 eV higher has a mean Kane energy of 1 eV.", "The polarisations' onsets lie close together: their spread, from where one reaches 1 per μm to where all do, is 0.05 eV.", "Up to 9 eV, the mean ε₂, smoothed by 0.1 eV, has peaks of 2.4 at 2.2 eV and 6.0 at 5.4 eV.", "Light of 589 nm lies above the direct gap, so the index there is the real part of a complex one, which we haven't tested and which can change fast with the wavelength. The mean index doesn't rise from 656 nm to 486, where it is 2.57 and 2.34, so it has no Abbe number.", "Sunlight (AM1.5G) offers 25.5 mA/cm² above the band gap of 1.60 eV, of which a film 500 nm thick on a mirror, with no reflection at its front, absorbs 24.6. With only the radiative loss of a perfect absorber with that gap, a film's efficiency would be 29.4%. That is as uncertain as the absorption near the edge.", "The shift exceeds the gap that it corrects, so the strength of the absorption near the edge is uncertain. Where that absorption is strong, the index is uncertain too, even at long wavelengths. In a magnet one shift for all transitions is crude, and those within an ion's own shell, which colour many such crystals, are missing. With Pa and uranium, spin–orbit coupling could lower the edge by anything from almost nothing to about 1.2 eV, and no value from this spectrum is corrected for that. If p, d or f levels of Pa and uranium form a band edge, spin–orbit coupling mixes them, which can brighten a weak or forbidden transition, though not one that parity forbids. r²SCAN+U misplaces the f levels of Pa and uranium, so the transitions from or to them are unreliable.", "The remaining notes are on the crystal's structure and ground state.", "The crystal's structure is within 0.1 Å of space group C2.", "The crystal's relaxation began in space group I-4 with 12 atoms in the primitive cell, and didn't keep that symmetry."]}, "run_times": {"this_property": ["HSE06 single point with band energies, 2 runs (24 atoms, 24 k-points, bands at 7 k-points, spin-polarised): 17 to 19 min each on 16 vCPUs (Intel Xeon).", "PBEsol+U single point, 2 runs (24 atoms, 12 k-points, spin-polarised): 28 s to 2.7 min each on 4 vCPUs (Intel Xeon).", "PBEsol+U search for the lowest filling of the orbitals (24 atoms, 12 k-points, spin-polarised, light settings): 5.0 min on 4 vCPUs (Intel Xeon).", "r²SCAN+U single point with independent-particle optics, 2 runs (24 atoms, 162 k-points, spin-polarised): 10 min (1 k-point for the optics, 99 empty bands) and 37 min (134 empty bands, k·p interpolation between the k-points) on 16 vCPUs (Intel Xeon).", "Together these used 23 vCPU-hours."]}}